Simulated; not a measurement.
{"formula": "C22H24Er2O16", "space_group": "P-1", "property": "orbital make-up of the electronic states", "method": {"name": "r²SCAN+rVV10, with Löwdin's projections of the states", "program": "our DFT code", "known_error": "In our tests on 61 crystals, our DFT code and VASP agreed within 0.05 eV on a centre and 1 point on a share nine times in ten, but another choice of orbitals often changes a share by 10 to 60% of itself, and typically moves a centre by 0.1 eV, or by 0.3 for an early metal's d and 0.7 for a metal's p."}, "notes": ["Our DFT code projects the states on free atoms' orbitals, made orthogonal by Löwdin's method, and our own script averages over energy, so counts and shares are approximate.", "A shell's centre is the mean energy of the middle 80% of its filled states, over all its element's atoms, and its marks are the means around their 10% and 90% points. Its count includes its share of the bonds, so a formally empty shell has one too.", "What a shell has below the lowest energy that is counted, as in the 2s bands of N, O and F, is left out, so its count can be short.", "Energies are from the valence-band top, and states are counted down to −12 eV. A shell may have gaps between its marks, so its centre is a mean and needn't be a level. Weight in a distant band can pull a mark far out, and the centre too.", "The shares of the highest filled and the lowest empty state are means over any states that are degenerate with them. Those within 0.3 eV can differ, since a flatter band nearby can outweigh that state.", "The rest of the states lies in shells that aren't named, such as most elements' outer s, or in no orbital, as between the atoms. Most metals' empty p shells aren't projected on, so their neighbours' counts and shares take in part of that weight.", "The d shell of Er is wide enough to take in part of the neighbours' states, so its weight in the filled states can be too high.", "The remaining notes are on the crystal's structure and ground state.", "Er is calculated as trivalent, with its 4f electrons held in the core, so their moment and levels are left out. Its PAW file is pslibrary's, regenerated with an added f projector that was set by agreement with VASP.", "The gap in r²SCAN+rVV10 is usually too narrow, but the 4f levels that are left out, above all Pr's and Tb's, can really lie inside a wide gap, and make the real one narrower still."], "structure": {"cell": {"a": 6.632, "b": 9.899, "c": 10.322, "alpha": 93.65, "beta": 106.59, "gamma": 108.64}, "sites": [["Er", "2i", 0.2375, 0.4171, 0.0777], ["H", "2i", 0.0334, 0.6549, 0.6927], ["H", "2i", 0.1245, 0.6046, 0.4219], ["H", "2i", 0.0851, 0.871, 0.3287], ["H", "2i", 0.1058, 0.8623, 0.9659], ["H", "2i", 0.1418, 0.4109, 0.5638], ["H", "2i", 0.2388, 0.7673, 0.0553], ["H", "2i", 0.1982, 0.8396, 0.5718], ["H", "2i", 0.3045, 0.6645, 0.6865], ["H", "2i", 0.1322, 0.1419, 0.8901], ["H", "2i", 0.3588, 0.261, 0.8876], ["H", "2i", 0.4083, 0.0531, 0.7557], ["H", "2i", 0.4125, 0.3302, 0.4523], ["C", "2i", 0.0292, 0.4706, 0.567], ["C", "2i", 0.1441, 0.5934, 0.6921], ["C", "2i", 0.1706, 0.128, 0.2313], ["C", "2i", 0.1895, 0.5381, 0.8257], ["C", "2i", 0.1819, 0.9644, 0.4094], ["C", "2i", 0.2432, 0.1028, 0.3756], ["C", "2i", 0.2445, 0.9469, 0.5457], ["C", "2i", 0.3636, 0.0669, 0.6491], ["C", "2i", 0.3658, 0.2227, 0.4786], ["C", "2i", 0.4241, 0.2054, 0.6156], ["C", "2i", 0.4537, 0.6638, 0.2775], ["O", "2i", 0.0073, 0.0325, 0.1422], ["O", "2i", 0.0326, 0.4898, 0.8772], ["O", "2i", 0.1133, 0.7659, 0.9771], ["O", "2i", 0.2199, 0.2467, 0.9098], ["O", "2i", 0.2762, 0.2504, 0.2084], ["O", "2i", 0.3811, 0.5354, 0.8892], ["O", "2i", 0.404, 0.6773, 0.1501], ["O", "2i", 0.4021, 0.5401, 0.3089]], "relaxed_in": "r²SCAN+rVV10", "starting_structure": "a measured one from the Crystallography Open Database"}, "values": {"filled_shells": {"Er 5d": {"electrons_per_atom": 1.2, "centre_eV": -3.96, "lower_mark_eV": -7.5, "upper_mark_eV": -1.2}, "H 1s": {"electrons_per_atom": 0.6, "centre_eV": -5.34, "lower_mark_eV": -9.2, "upper_mark_eV": -2.2}, "C 2p": {"electrons_per_atom": 2.6, "centre_eV": -4.49, "lower_mark_eV": -9.0, "upper_mark_eV": -0.8}, "O 2p": {"electrons_per_atom": 4.8, "centre_eV": -3.26, "lower_mark_eV": -7.4, "upper_mark_eV": -0.8}}, "shares_within_0.3_eV_of_the_valence_band_top_percent": {"O 2p": 55, "C 2p": 43, "the rest": 1}, "shares_within_0.3_eV_of_the_conduction_band_bottom_percent": {"C 2p": 78, "O 2p": 16, "Er 5d": 1, "H 1s": 1, "the rest": 4}, "shares_of_the_highest_filled_state_percent": {"C 2p": 71, "O 2p": 28, "the rest": 1}, "shares_of_the_lowest_empty_state_percent": {"C 2p": 79, "O 2p": 15, "Er 5d": 2, "H 1s": 1, "the rest": 4}}, "ground_state": {"method": "r²SCAN+rVV10", "program": "our DFT code", "energy_above_hull_meV_per_atom": 113, "magnetic_order_without_4f_moments": "none"}, "run_times": {"this_property": ["Our DFT code, r²SCAN+rVV10 single point with density of states (64 atoms, 45 k-points, 360-point k-mesh for the density of states): 3.5 min on 16 vCPUs (AMD EPYC)."]}}